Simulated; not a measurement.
{"formula": "Pd5Au2Te", "space_group": "I4/mmm", "property": "Bader charges", "method": {"name": "r²SCAN, with Bader's analysis of the density", "program": "our DFT code", "known_error": "In our tests on over 100 crystals, our DFT code's and VASP's mean charges of an element differed by 0.01 e in the median, and by about 0.3 e at most, in perchlorates, where our DFT code's match a calculation with all the electrons."}, "notes": ["Sites are numbered by element in the order of the structure's list, and are given only where an element's atoms differ by 0.05 e or more.", "A Bader charge is not an oxidation state: in a salt it's usually smaller, and in an alloy it also counts how the atoms share the space.", "Our own script averages the atoms' charges, and gives any maximum of the density on a bond between two like atoms of a non-metal or metalloid to those atoms.", "Electrons between the atoms, as in an electride, count as an atom's unless the density has a maximum there.", "The values leave out spin–orbit coupling."], "values": {"mean_charges_e": {"Pd": -0.03, "Au": -0.12, "Te": 0.38}, "charges_of_unlike_sites_e": {"Pd1": -0.1, "Pd2": -0.01}, "mean_basin_volumes_Å3": {"Pd": 15.4, "Au": 17.7, "Te": 18.6}}, "structure": {"cell": {"a": 4.132, "c": 15.338}, "sites": [["Pd", "2a", 0, 0, 0], ["Pd", "8g", 0, 0.5, 0.1236], ["Au", "4e", 0, 0, 0.2495], ["Te", "2b", 0, 0, 0.5]], "relaxed_in": "r²SCAN", "starting_structure": "a calculated one from the Alexandria database"}, "ground_state": {"method": "r²SCAN", "program": "our DFT code", "energy_above_hull_meV_per_atom": 29, "magnetic_order": "none"}, "run_times": {"this_property": ["Our DFT code, r²SCAN single point with Bader charges (8 atoms, 800 k-points): 24 s on 4 vCPUs (AMD EPYC)."]}}